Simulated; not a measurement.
{"material": "monolayer WSSe (S side down) on VS₂", "family": "contacts to monolayer semiconductors", "design": {"channel": "S-down-WSSe", "contact": "VS2", "face": null}, "system": "monolayer WSSe (S side down) on VS₂", "channel": "WSSe (S side down)", "contact": "VS₂", "contact_structure": "1T", "contact_face": "(0001)", "method": "One unstrained sheet on a slab of the contact, relaxed in r²SCAN+rVV10 by our DFT code, with 0.1 eV of Gaussian smearing, from a structure that the learned potential PET-MAD had chosen and relaxed. The free sheet's HSE06 band edges, with spin–orbit shifts from r²SCAN in VASP, are placed by the electrostatic potential at the sheet's innermost atoms. The values are the cells' weighted mean.", "check_against_measurements": {"summary": "Against published spectra of 18 monolayers on clean conductors (such as those of Bruix et al.), hole barriers were 0.20 eV off (root mean square, and 0.64 at worst), and the change from one channel to another 0.13 eV off, while three monolayer transistors' electron barriers (Xing et al. and Liu et al.) were 0.16 to 0.63 eV under the calculated ones. The change from one contact to another is much less sure: in those spectra it was 0.23 eV off, no better than predicting no change (0.20), and in devices, mostly of thicker flakes that were calculated as one sheet, it was 0.34 eV off against 0.42, a gain that rests on one laboratory's series, with only 5 of 14 large calculated changes measured at half their size or more. One more measured contact gave no result, as its relaxation didn't settle. A later comparison, with one spectrum each of MoSSe, WSSe, PtTe₂, phosphorene, arsenene and PbI₂ (such as that of Sakano et al.), was worse: their hole barriers were 0.38 eV off (0.73 for phosphorene), and a change of channel 0.41 eV, against 0.73 for predicting none. Beyond those, only the dichalcogenides of Mo and W, PtSe₂, InSe and GaSe were compared. The other properties, the metallic compounds and most of the other contacts weren't.", "properties": {"electron barrier": {"bar": "missed, with an error of 0.23 eV in a change of contact in spectra, against 0.20 for predicting no change, though it met the bar in devices and, over all the spectra, for a change of channel", "least_change_taken_as_resolved": "0.45 eV"}, "hole barrier": {"bar": "missed, with an error of 0.23 eV in a change of contact in spectra, against 0.20 for predicting no change, though it met the bar in devices and, over all the spectra, for a change of channel", "least_change_taken_as_resolved": "0.45 eV"}}, "failed": {"a barrier's change between two contacts, against spectra": "an error in a change of 0.23 eV, against a bar of 0.40 and 0.20 for predicting no change, though it beat that against devices"}}, "limits": "This is an ideal, clean and static contact to an undoped sheet, unlike a metal that is evaporated straight onto one. The free sheet's edges are moved rigidly, which leaves out the contact's screening of the gap and the mixing of their states. Barriers read from transistors can be far lower. Only pure Fe, Co and Ni have spin, and no charge density wave is looked for, though a contact's free top layer can relax into one. The sheet can shift one thin slab's work function by up to about 0.3 eV.", "notes": ["its edges are moved with the potential at its middle, so once carriers enter a band that lies on one side, the barriers can be off by about 0.3 eV"], "definitions": "The electron barrier is the sheet's conduction edge less the Fermi level, and the hole barrier the Fermi level less its valence edge. The spacing is between the two facing planes of atoms. The work of separation parts the two without letting either relax.", "free_sheet": {"structure": "Janus 2H", "lattice_A": [3.233, 3.233], "ionisation_energy_eV": 5.964, "electron_affinity_eV": 4.034}, "values": {"electron_barrier_eV": 1.423, "hole_barrier_eV": 0.507, "work_function_of_slab_underside_eV": 5.686, "vacuum_level_change_on_adding_sheet_eV": -0.933, "rigid_work_of_separation_J_per_m2": 0.343, "spacing_between_outer_planes_A": 3.144}, "cells": [{"contact_thickness": "2 layers", "contact_strains": [0.0155, 0.0155], "area_A2": 9.05, "weight": 0.611, "values": {"electron_barrier_eV": 1.48, "hole_barrier_eV": 0.45, "work_function_of_slab_underside_eV": 5.731, "vacuum_level_change_on_adding_sheet_eV": -0.922, "rigid_work_of_separation_J_per_m2": 0.363, "spacing_between_outer_planes_A": 3.058}, "largest_force_eV_per_A": 0.007, "structure_from_learned_potential": {"cell_A": [[3.233, 0.0, 0.0], [-1.616, 2.8, 0.0], [0.0, 0.0, 29.156]], "symbols": ["W", "S", "Se", "S", "V", "S", "S", "V", "S"], "positions_A": [[0.004, 1.884, 20.459], [0.006, 3.75, 18.929], [0.005, 3.752, 22.156], [-0.006, 0.025, 15.832], [1.61, 0.956, 14.397], [-0.005, 1.891, 12.964], [0.0, 0.0, 9.871], [1.616, 0.933, 8.438], [0.0, 1.867, 7.0]]}, "structure_after_dft": {"cell_A": [[3.233, 0.0, 0.0], [-1.616, 2.8, 0.0], [0.0, 0.0, 29.156]], "symbols": ["W", "S", "Se", "S", "V", "S", "S", "V", "S"], "positions_A": [[0.002, 1.887, 20.363], [0.002, 3.753, 18.836], [0.002, 3.753, 22.062], [-0.0, 0.011, 15.778], [1.616, 0.944, 14.344], [-0.0, 1.877, 12.916], [0.0, 0.0, 10.011], [1.616, 0.933, 8.589], [0.0, 1.867, 7.149]]}}, {"contact_thickness": "2 layers", "contact_strains": [-0.0243, -0.0243], "area_A2": 108.62, "weight": 0.389, "values": {"electron_barrier_eV": 1.333, "hole_barrier_eV": 0.597, "work_function_of_slab_underside_eV": 5.614, "vacuum_level_change_on_adding_sheet_eV": -0.951, "rigid_work_of_separation_J_per_m2": 0.311, "spacing_between_outer_planes_A": 3.279}, "largest_force_eV_per_A": 0.037, "structure_from_learned_potential": {"cell_A": [[0.0, 11.199, 0.0], [-9.699, -5.6, 0.0], [0.0, 0.0, 29.693]], "symbols": ["W", "S", "Se", "W", "S", "Se", "W", "S", "Se", "W", "S", "Se", "W", "S", "Se", "W", "S", "Se", "W", "S", "Se", "W", "S", "Se", "W", "S", "Se", "W", "S", "Se", "W", "S", "Se", "W", "S", "Se", "S", "S", "S", "S", "S", "S", "S", "S", "S", "S", "S", "S", "S", "V", "V", "V", "V", "V", "V", "V", "V", "V", "V", "V", "V", "V", "S", "S", "S", "S", "S", "S", "S", "S", "S", "S", "S", "S", "S", "S", "S", "S", "S", "S", "S", "S", "S", "S", "S", "S", "S", "S", "V", "V", "V", "V", "V", "V", "V", "V", "V", "V", "V", "V", "V", "S", "S", "S", "S", "S", "S", "S", "S", "S", "S", "S", "S", "S"], "positions_A": [[-16.931, 1.195, 20.995], [-16.93, 3.066, 19.468], [-16.932, 3.061, 22.693], [-13.703, 1.193, 20.996], [-13.698, 3.058, 19.465], [-13.7, 3.059, 22.693], [-15.316, 3.994, 20.996], [-15.314, 5.857, 19.464], [-15.317, 5.86, 22.692], [-16.934, 6.793, 20.992], [-16.931, 8.658, 19.461], [-16.933, 8.659, 22.69], [-12.083, 3.99, 20.996], [-12.076, 5.852, 19.468], [-12.082, 5.857, 22.693], [-13.7, 6.788, 20.995], [-13.7, 8.65, 19.467], [-13.702, 8.657, 22.692], [-15.318, 9.591, 20.993], [-15.315, 11.459, 19.464], [-15.317, 11.458, 22.692], [-8.85, 3.992, 20.993], [-8.842, 5.861, 19.467], [-8.847, 5.858, 22.692], [-10.465, 6.79, 20.997], [-10.466, 8.658, 19.476], [-10.467, 8.659, 22.693], [-12.087, 9.591, 20.997], [-12.09, 11.456, 19.468], [-12.086, 11.459, 22.693], [-8.851, 9.595, 20.997], [-8.855, 11.462, 19.467], [-8.851, 11.462, 22.692], [-10.471, 12.393, 20.995], [-10.466, 14.257, 19.464], [-10.465, 14.259, 22.692], [-0.021, 0.014, 16.078], [-0.753, 3.028, 16.057], [-2.996, 0.887, 16.079], [-5.232, -1.282, 16.097], [-7.476, -3.443, 16.08], [-1.488, 6.04, 16.08], [-3.73, 3.9, 16.078], [-5.973, 1.74, 16.092], [-8.209, -0.43, 16.079], [-2.248, 9.062, 16.096], [-4.48, 6.904, 16.097], [-6.728, 4.752, 16.092], [-8.96, 2.592, 16.091], [-1.258, 1.3, 14.589], [-1.997, 4.326, 14.589], [-4.238, 2.174, 14.602], [-6.464, 0.011, 14.611], [-8.704, -2.148, 14.59], [-2.743, 7.336, 14.614], [-4.987, 5.188, 14.611], [-7.22, 3.026, 14.613], [-9.449, 0.868, 14.602], [-3.491, -0.852, 14.614], [-5.724, -3.006, 14.615], [-7.972, 6.036, 14.603], [-0.509, 9.478, 14.61], [-1.751, -0.427, 13.129], [-2.496, 2.599, 13.118], [-4.728, 0.443, 13.133], [-6.959, -1.712, 13.13], [-9.206, -3.87, 13.119], [-3.242, 5.619, 13.129], [-5.48, 3.464, 13.133], [-7.708, 1.304, 13.133], [-0.249, 4.752, 13.119], [-3.984, 8.627, 13.138], [-6.224, 6.475, 13.133], [-8.464, 4.313, 13.133], [-1.001, 7.762, 13.133], [0.0, 0.0, 9.956], [-0.746, 3.015, 9.956], [-2.984, 0.862, 9.956], [-5.222, -1.292, 9.956], [-7.461, -3.446, 9.956], [-1.492, 6.03, 9.956], [-3.73, 3.877, 9.956], [-5.969, 1.723, 9.956], [-8.207, -0.431, 9.956], [-2.238, 9.046, 9.956], [-4.476, 6.892, 9.956], [-6.715, 4.738, 9.956], [-8.953, 2.584, 9.956], [-1.244, 1.292, 8.48], [-1.99, 4.308, 8.48], [-4.228, 2.154, 8.48], [-6.466, 0.0, 8.48], [-8.704, -2.154, 8.48], [-2.736, 7.323, 8.48], [-4.974, 5.169, 8.48], [-7.212, 3.015, 8.48], [-9.45, 0.862, 8.48], [-3.482, -0.862, 8.48], [-5.72, -3.015, 8.48], [-7.958, 6.03, 8.48], [-0.497, 9.476, 8.48], [-1.741, -0.431, 7.0], [-2.487, 2.584, 7.0], [-4.725, 0.431, 7.0], [-6.963, -1.723, 7.0], [-9.202, -3.877, 7.0], [-3.233, 5.6, 7.0], [-5.471, 3.446, 7.0], [-7.709, 1.292, 7.0], [-0.249, 4.738, 7.0], [-3.979, 8.615, 7.0], [-6.217, 6.461, 7.0], [-8.456, 4.308, 7.0], [-0.995, 7.753, 7.0]]}, "structure_after_dft": {"cell_A": [[0.0, 11.199, 0.0], [-9.699, -5.6, 0.0], [0.0, 0.0, 29.693]], "symbols": ["W", "S", "Se", "W", "S", "Se", "W", "S", "Se", "W", "S", "Se", "W", "S", "Se", "W", "S", "Se", "W", "S", "Se", "W", "S", "Se", "W", "S", "Se", "W", "S", "Se", "W", "S", "Se", "W", "S", "Se", "S", "S", "S", "S", "S", "S", "S", "S", "S", "S", "S", "S", "S", "V", "V", "V", "V", "V", "V", "V", "V", "V", "V", "V", "V", "V", "S", "S", "S", "S", "S", "S", "S", "S", "S", "S", "S", "S", "S", "S", "S", "S", "S", "S", "S", "S", "S", "S", "S", "S", "S", "S", "V", "V", "V", "V", "V", "V", "V", "V", "V", "V", "V", "V", "V", "S", "S", "S", "S", "S", "S", "S", "S", "S", "S", "S", "S", "S"], "positions_A": [[-16.926, 1.198, 20.854], [-16.927, 3.071, 19.329], [-16.928, 3.064, 22.555], [-13.7, 1.195, 20.856], [-13.696, 3.06, 19.323], [-13.696, 3.061, 22.555], [-15.311, 3.996, 20.856], [-15.311, 5.858, 19.321], [-15.315, 5.863, 22.552], [-16.93, 6.795, 20.848], [-16.929, 8.66, 19.315], [-16.93, 8.66, 22.546], [-12.079, 3.991, 20.856], [-12.072, 5.853, 19.33], [-12.078, 5.858, 22.555], [-13.695, 6.789, 20.854], [-13.696, 8.651, 19.327], [-13.701, 8.657, 22.553], [-15.314, 9.593, 20.849], [-15.313, 11.463, 19.322], [-15.314, 11.458, 22.552], [-8.845, 3.994, 20.848], [-8.839, 5.867, 19.326], [-8.842, 5.859, 22.552], [-10.46, 6.792, 20.858], [-10.464, 8.661, 19.34], [-10.464, 8.661, 22.558], [-12.084, 9.592, 20.859], [-12.09, 11.458, 19.329], [-12.083, 11.461, 22.555], [-8.847, 9.598, 20.858], [-8.855, 11.464, 19.325], [-8.848, 11.466, 22.552], [-10.468, 12.395, 20.854], [-10.465, 14.26, 19.321], [-10.46, 14.26, 22.551], [-0.028, -0.012, 16.032], [-0.748, 3.016, 16.006], [-2.995, 0.876, 16.041], [-5.214, -1.29, 16.08], [-7.469, -3.456, 16.046], [-1.48, 6.031, 16.043], [-3.732, 3.908, 16.032], [-5.958, 1.737, 16.045], [-8.184, -0.443, 16.034], [-2.248, 9.038, 16.078], [-4.482, 6.905, 16.081], [-6.732, 4.749, 16.047], [-8.955, 2.571, 16.045], [-1.283, 1.285, 14.558], [-1.981, 4.34, 14.558], [-4.194, 2.212, 14.564], [-6.381, -0.008, 14.57], [-8.677, -2.179, 14.559], [-2.77, 7.312, 14.572], [-5.008, 5.254, 14.569], [-7.216, 3.023, 14.567], [-9.424, 0.803, 14.565], [-3.463, -0.883, 14.572], [-5.711, -2.982, 14.573], [-8.024, 6.042, 14.566], [-0.557, 9.412, 14.568], [-1.751, -0.444, 13.091], [-2.489, 2.6, 13.077], [-4.709, 0.442, 13.101], [-6.947, -1.719, 13.092], [-9.215, -3.881, 13.079], [-3.244, 5.615, 13.091], [-5.477, 3.471, 13.109], [-7.692, 1.288, 13.112], [-0.238, 4.733, 13.08], [-3.981, 8.617, 13.096], [-6.236, 6.477, 13.101], [-8.476, 4.298, 13.11], [-0.999, 7.734, 13.102], [0.0, 0.0, 10.123], [-0.746, 3.015, 10.123], [-2.984, 0.862, 10.123], [-5.222, -1.292, 10.123], [-7.461, -3.446, 10.123], [-1.492, 6.03, 10.123], [-3.73, 3.877, 10.123], [-5.969, 1.723, 10.123], [-8.207, -0.431, 10.123], [-2.238, 9.046, 10.123], [-4.476, 6.892, 10.123], [-6.715, 4.738, 10.123], [-8.953, 2.584, 10.123], [-1.244, 1.292, 8.656], [-1.99, 4.308, 8.656], [-4.228, 2.154, 8.656], [-6.466, 0.0, 8.656], [-8.704, -2.154, 8.656], [-2.736, 7.323, 8.656], [-4.974, 5.169, 8.656], [-7.212, 3.015, 8.656], [-9.45, 0.862, 8.656], [-3.482, -0.862, 8.656], [-5.72, -3.015, 8.656], [-7.958, 6.03, 8.656], [-0.497, 9.476, 8.656], [-1.741, -0.431, 7.171], [-2.487, 2.584, 7.171], [-4.725, 0.431, 7.171], [-6.963, -1.723, 7.171], [-9.202, -3.877, 7.171], [-3.233, 5.6, 7.171], [-5.471, 3.446, 7.171], [-7.709, 1.292, 7.171], [-0.249, 4.738, 7.171], [-3.979, 8.615, 7.171], [-6.217, 6.461, 7.171], [-8.456, 4.308, 7.171], [-0.995, 7.753, 7.171]]}}], "notes_on_the_results": {"notes": ["in the second cell, the contact's top layer has distorted, by up to 0.09 Å, as in a charge density wave that fits this cell or by the sheet's pull, while the slab's bottom was held flat, so the barriers and the step in the vacuum level include any change that this makes in the contact", "the sheet is polar, so its ionisation energy and affinity are those of the side that faces the contact; on the free sheet's far side the vacuum level differs from that side's by −0.71 eV, in r²SCAN"]}, "run_times": ["starting structure from the learned potential PET-MAD, 2 runs (9 to 114 atoms): 17 to 42 s each on 16 vCPUs (Intel Xeon).", "r²SCAN+rVV10 relaxation in our DFT code (9 atoms): 47 s on 16 vCPUs (Intel Xeon).", "r²SCAN+rVV10 single point in our DFT code (9 atoms): 22 s on 16 vCPUs (AMD EPYC).", "r²SCAN+rVV10 single points on the whole and its two parts in our DFT code (9 atoms): 36 s on 16 vCPUs (Intel Xeon).", "r²SCAN+rVV10 relaxation in our DFT code (114 atoms): 419 s on 60 vCPUs (Intel Xeon).", "r²SCAN+rVV10 single point in our DFT code (114 atoms): 139 s on 60 vCPUs (AMD EPYC).", "r²SCAN+rVV10 single points on the whole and its two parts in our DFT code (114 atoms): 118 s on 60 vCPUs (Intel Xeon)."]}